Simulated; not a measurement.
{"formula": "LaMg", "space_group": "Pm-3m", "property": "relaxed structure and ground state", "method": {"name": "SCAN", "program": "VASP 6.6.1", "in_general": "The crystal is relaxed with density functional theory in VASP, a plane-wave PAW code, using SCAN, a meta-GGA functional, with spin. DFT starts from a learned potential's guess (PET-MAD or PET-OMat) where that lies near the starting structure, and from the starting structure too where the guess goes far. A few collinear magnetic orders are tried wherever a moment survives, and the relaxation keeps the starting symmetry unless such an order lowers it. All this is at 0 K, for perfectly ordered crystals, without zero-point energy, spin–orbit coupling, a Hubbard U or long-range dispersion forces. VASP gives the energies, forces and stresses, and our own optimiser moves the atoms and the cell, with the stress corrected for the finite cutoff."}, "structure": {"cell": {"a": 3.964}, "sites": [["La", "1a", 0, 0, 0], ["Mg", "1b", 0.5, 0.5, 0.5]], "relaxed_in": "SCAN", "starting_structure": "a measured one from the Crystallography Open Database", "before_relaxation": {"space_group": "Pm-3m", "cell": {"a": 3.97}, "sites": [["La", "1a", 0, 0, 0], ["Mg", "1b", 0.5, 0.5, 0.5]]}}, "values": {"volume_Å3_per_atom": 31.14, "density_g_per_cm3": 4.35, "formation_energy_eV_per_atom": -0.128, "band_gap_eV": 0.0, "magnetic_order": "none"}, "measured": ["Measured at an unlisted temperature: a = 3.970 Å (Iandelli and Palenzona, Journal of the Less-Common Metals 9, 1, 1965; COD 1523871). The relaxed volume is 0.5% smaller."], "notes_on_the_results": {"notes": ["Relaxed LaMg: space group Pm-3m, 2 atoms in the primitive cell, 31.14 Å³ per atom, 4.35 g/cm³", "Neighbours: La has 8 Mg at 3.43 Å and 6 La at 3.96 Å. Mg has 8 La at 3.43 Å [cube]. The shortest Mg–Mg distance is 3.96 Å.", "Formation energy: −0.128 eV per atom, from double hcp La (space group P6_3/mmc) and hcp Mg (space group P6_3/mmc).", "Magnetism: no moments. No lower state came from starting with parallel spins. The first, coarse run had moments, which died in the relaxation.", "Band gap (SCAN): none, so it is a metal. The density of states at the Fermi level, averaged over about 0.1 eV, is 1.04 per eV per atom."]}, "run_times": {"this_calculation": ["VASP, SCAN single point, 3 runs (2 atoms, light settings): from 21 s (686 k-points) to 70 s (686 k-points, spin-polarised) on 4 vCPUs (Intel Xeon), summing to 2.1 min.", "The learned potential PET-OMat, finite-difference Hessian to precondition DFT's relaxation, 2 runs (2 atoms): 10 to 12 s each on 4 vCPUs (AMD EPYC).", "VASP, SCAN relaxation, 2 runs (2 atoms, 3 steps): 89 s (2,048 k-points) and 2.6 min (686 k-points, spin-polarised) on 4 vCPUs (Intel Xeon).", "VASP, SCAN single point with band energies (2 atoms, 686 k-points, bands at 100 k-points): 48 s on 4 vCPUs (Intel Xeon).", "Together these used 29 vCPU-minutes."]}}